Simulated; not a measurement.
{"formula": "Tl3As2F9", "space_group": "P-3m1", "property": "refractive index and optical absorption", "method": {"name": "r²SCAN with spin–orbit coupling, by independent particles, with the shift that would give HSE06's gap without the coupling, and without excitons, local fields or phonons", "program": "dft", "known_error": "In our tests it missed 15 measured gaps of compounds of Tl, Pb or Bi by 0.4 eV on average, mostly too low, and eight refractive indices were 4% too high."}, "notes": ["Each transition is smeared by 0.1 eV, which limits how well an onset is placed.", "In our tests on five halides of Tl or Pb, HSE06's gap with the coupling was 0.4 to 1.0 eV narrower than the measured one.", "The remaining notes are on the crystal's structure and ground state.", "Without spin–orbit coupling, the gap in r²SCAN of a halide of Tl or Pb is typically about 10% too narrow.", "With spin–orbit coupling a gap in r²SCAN is usually too narrow, so it needn't be nearer the real one than the gap without."], "structure": {"cell": {"a": 6.472, "c": 7.345}, "sites": [["Tl", "1a", 0, 0, 0], ["Tl", "2d", "1/3", "2/3", 0.3034], ["As", "2d", "1/3", "2/3", 0.8153], ["F", "3e", 0.5, 0, 0], ["F", "6i", 0.1992, 0.8008, 0.6714]], "relaxed_in": "r²SCAN", "starting_structure": "a calculated one from the Alexandria database"}, "values": {"refractive_index_at_long_wavelengths": 1.77, "electronic_permittivity": 3.14, "refractive_index_at_589_nm": 1.82, "refractive_index_at_589_nm_by_polarisation": {"across c": 1.83, "along c": 1.79}, "birefringence_at_long_wavelengths": 0.027, "birefringence_at_589_nm": 0.036, "abbe_number": 24, "onset_of_direct_absorption_at_1_per_μm_eV": 3.75, "onset_above_band_gap_eV": 0.5, "onset_of_direct_absorption_at_10_per_μm_eV": 4.75, "direct_absorption_at_589_nm_per_μm": 0, "efficiency_of_an_ideal_solar_cell_0.5_μm_thick_by_direct_absorption_percent": 0.3}, "ground_state": {"method": "r²SCAN", "program": "dft", "energy_above_hull_meV_per_atom": 78, "magnetic_order": "none"}, "notes_on_the_results": {"notes": ["Every transition is moved up by 0.83 eV, which without the coupling would make the least direct gap 4.36 eV, as in HSE06. The coupling narrows r²SCAN's least direct gap by 0.65 eV, to 2.88 eV, which the shift makes 3.71 eV. It narrows r²SCAN's band gap by 0.35 eV, and the same change turns the 3.60 eV in HSE06 into 3.25 eV.", "Some polarisation reaches 1 per μm at 3.73 eV, and at 3.97 eV all of them do, a spread of 0.24 eV. By axis, it is first reached at 3.73 eV across c and 3.97 eV along c.", "Up to 11 eV, the mean ε₂, smoothed by 0.1 eV, has 5 peaks, of which the lowest in energy and the most prominent are 1.3 at 5.3 eV, 3.7 at 6.4 eV, 3.6 at 8.1 eV and 3.9 at 9.1 eV.", "Without the coupling, by the same functional and shift, absorption would reach 1 per μm at 4.36 eV, which is 0.76 eV above its band gap of 3.60 eV; the index at 589 nm would be 1.80; the Abbe number would be 26.0; a film's efficiency would be 0.0%."]}, "run_times": {"this_property": ["r²SCAN single point, 2 runs (14 atoms): 5 s (36 k-points) and 9 s (144 k-points) on 4 vCPUs (Intel Xeon).", "HSE06 single point with band energies (14 atoms, 36 k-points, bands at 6 k-points): 20 s on 16 vCPUs (Intel Xeon).", "r²SCAN+SOC single point with band energies (14 atoms, 36 k-points, with a search for the band edges over many further k-points): 21 s on 16 vCPUs (Intel Xeon).", "r²SCAN+SOC single point with independent-particle optics (14 atoms, 4×4×4 k-mesh, 16×16×16 k-mesh for the optics, 238 bands): 12 min on 16 vCPUs (Intel Xeon).", "r²SCAN single point with independent-particle optics (14 atoms, 4×4×4 k-mesh, 16×16×16 k-mesh for the optics, 119 bands): 87 s on 16 vCPUs (Intel Xeon).", "r²SCAN single point with independent-particle optics (14 atoms, 100 k-points, 119 bands, k·p interpolation between the k-points): 48 s on 4 vCPUs (Intel Xeon).", "Together these used 3.8 vCPU-hours."]}}